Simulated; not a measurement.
{"formula": "GaAs", "crystal": "GaAs", "space_group": "F-43m", "property": "how much a point defect lowers the lattice thermal conductivity", "of": {"defect": "Mo on Ga's site", "site": "4a (0, 0, 0)", "charge": -1, "unpaired_electrons": 0, "guest's_distance_from_that_site_in_r²SCAN_Å": 0.0, "masses_amu": {"Mo": 96.0, "Ga": 69.7}, "1e20_per_cm3_as_percent_of_the_atoms": 0.23}, "series": ["Defects on Ga's site in GaAs, at a charge of −1, as scatterers of heat", "Mo on Ga's site in GaAs, at each charge, as a scatterer of heat", "Mo on Ga's site in different crystals, at a charge of −1, as a scatterer of heat"], "method": {"programs": "VASP 6.6.1 for the forces, phono3py 4.13 for three-phonon scattering and the Boltzmann equation, FourPhonon 1.3 for four-phonon scattering, and our own scripts for the sum over the three lowest branches, isotope scattering (by Tamura's formula), relaxations, force constants and T-matrix", "steps": ["The defect's spin and starting structure were taken from a separate search of ours in VASP, among several structures. By that search's energies in r²SCAN, set against HSE06's band edges, this is its stable charge for Fermi levels from 1.05 to 1.36 eV above the valence-band top, in a gap of 1.36 eV.", "It was relaxed in r²SCAN in supercells of 64 and 216 sites, and from r²SCAN's structure in HSE06 and in PBEsol in 64, each at that method's own lattice constants, in a uniform background charge. Since one k-point can distort a defect in the small supercell, r²SCAN relaxed it there with 4 symmetric ones, and the force that one alone then leaves was taken out of the other two methods' relaxations. Its distances and stretching constants are given for the large supercell in r²SCAN, and for the small one in the other two.", "In each of those, force constants were calculated for the guest and its first neighbours, and for any far-moved or spin-bearing atoms and their neighbours, by moves of ±0.02 Å, with symmetry used for equivalent atoms. In r²SCAN's small supercell that was done for the nearest 17 atoms, out to about the second neighbours, and every method takes the outer ones' part from there. HSE06 and PBEsol take the change from the small supercell to the large one from r²SCAN. Further out, to about 11 Å, the change in the force constants comes from the defect's strain and the pure crystal's third-order constants.", "Each phonon's rate of scattering is the T-matrix's, which holds to all orders for one defect in an endless crystal (after Mingo and others, 2010). It's averaged over the defect's orientations, multiplied by the concentration, and added to the phonon's other rates. A rate that is given for a frequency is a weighted mean over the phonons within about 12% of it, each scaled to it as the fourth power (or within about 20% and as the square, for the pure crystal's). So near a sharp resonance it can be far from the rate at that very frequency. Mass and bonds interfere, so their separate parts don't add up to the whole. A resonance here is a frequency at which one scattering channel's phase shift rises through an odd multiple of π/2, where that channel scatters as strongly as it can. It may be sharp or very broad, and is counted only if the shift goes on by at least 0.1π before it falls back. The shifts are found with the crystal's spectrum smoothed over about 0.2% of its highest frequency, so a resonance that needs a sharper feature of that spectrum, such as a flat band's edge, isn't counted. In 200 tests on coarser grids of frequencies and wavevectors, 96% gave the same result within 3%. In the others the lowest resonance moved by up to 60%, or was found on only one grid.", "The pure crystal was relaxed in each method, at 0 K and with no thermal expansion. HSE06's was relaxed in r²SCAN with the hybrid's change in the forces and stress added, as found in a supercell of 64 atoms.", "Its harmonic force constants come from moving each atom by ±0.02 Å, in r²SCAN in a supercell of 216 atoms. HSE06's and PBEsol's are those, plus the method's own difference from r²SCAN in 64 atoms. Each supercell has one k-point, away from Γ, and a cutoff of 420 eV. The host's Ga has its d shell in the PAW core. The dipoles' long-range part has VASP's Born charges in PBEsol, and the electronic permittivity in r²SCAN from our DFT code. It's multiplied by 1.01 in HSE06 and 0.88 in PBEsol, as fitted to their distant force constants.", "Its third- and fourth-order constants were fitted to the forces in small, randomly shaken supercells, in r²SCAN and in PBEsol. HSE06 has no fit of its own. It takes r²SCAN's, with the third order multiplied by 1.03, the ratio of the two methods' cubic forces in one shaken supercell.", "The conductivity is the lattice's alone, with three-phonon, four-phonon and natural isotope scattering, and is a mean over directions unless one is named. Relaxation times were summed over a mesh of 29,791 wavevectors, except in the three lowest branches, which our own script summed over 6,000 distinct ones that crowd towards Γ. There the three- and four-phonon rates are interpolated, with the three-phonon ones near Γ calculated on meshes two and four times as fine. For longer waves than were calculated, both are taken to fall as the square of the frequency. What the full solution of the Boltzmann equation adds to the relaxation times' result was taken from a mesh of 9,261 wavevectors, and the tunnelling between branches was added."], "known_error": "This method missed our pass mark against measurements at 300 K. For 11 impurities that give few free carriers, r²SCAN's added thermal resistivity is typically off by a factor of 1.6, either way, where the mark was 1.5. The worst three are off by 2.5 to 3, and the conductivity itself typically by 22%. Of 21 pairs of their samples that differ clearly, 15 are in the right order. A twelfth impurity gave no result. It's much worse for dopants that give free carriers. For five in Si, 3C-SiC and GaN, the measured added resistivity is typically four times r²SCAN's, and can be far more, probably because the carriers' own scattering is left out. So these values aren't those of a crystal with that many free carriers. The change in the force constants is cut off beyond the nearest atoms, in every method alike. Against r²SCAN's own forces for a frozen sound wave, on ten dopants, that put the bonds' part of the scattering off by about 10% in the middle of the acoustic band, and by a typical factor of 1.5 (2.7 at worst) at the lowest frequencies tested, either way. Against published calculations of 12 defects, r²SCAN's added resistivity is within 40% for nine. For three shallow dopants it's about two to four times smaller than theirs, which we haven't explained."}, "results": {"r²SCAN": {"mean_conductivity_at_300_K_without_free_carriers_W_per_m_K": {"pure": 43.2, "1e17 per cm³": 43.2, "1e18 per cm³": 43.1, "1e19 per cm³": 42.3, "1e20 per cm³": 36.4, "1e21 per cm³": 20.6}, "defects_per_cm3_that_lower_it_by": {"a tenth": 5.7e+19, "half": 8.7e+20}, "with_1e20_defects_per_cm3": {"fall_at_300_K_percent": 16, "added_thermal_resistivity_at_300_K_m_K_per_kW": 4.3, "conductivity_at_300_K_with_part_of_the_scattering_W_per_m_K": {"the change of mass alone": 40.4, "the change of the bonds alone": 36.9}, "other_conductivities_W_per_m_K": {"at 200 K": {"pure": 70.5, "with_defects": 54.9}, "at 400 K": {"pure": 30.7, "with_defects": 27.1}, "at 600 K": {"pure": 19.0, "with_defects": 17.6}, "with boundaries that limit free paths to 20 nm, at 300 K": {"pure": 7.19, "with_defects": 6.51}, "with boundaries that limit free paths to 100 nm, at 300 K": {"pure": 16.6, "with_defects": 14.1}, "with boundaries that limit free paths to 1000 nm, at 300 K": {"pure": 31.2, "with_defects": 25.8}}, "below_which_half_of_the_heat_is_carried_by_relaxation_times_at_300_K": {"frequency_THz": {"pure": 1.8}, "free_path_nm": {"pure": 190}}, "mean_scattering_rates_of_phonons_at_300_K_per_ns": {"0.5 THz": {"by_the_defects": 0.012, "by_their_mass_alone": 0.0016, "by_their_bonds_alone": 0.01, "in_the_pure_crystal": 2.2}, "1 THz": {"by_the_defects": 0.17, "by_their_mass_alone": 0.034, "by_their_bonds_alone": 0.15, "in_the_pure_crystal": 4.8}, "1.5 THz": {"by_the_defects": 1.1, "by_their_mass_alone": 0.32, "by_their_bonds_alone": 1.0, "in_the_pure_crystal": 9.0}, "2 THz": {"by_the_defects": 12, "by_their_mass_alone": 3.1, "by_their_bonds_alone": 10, "in_the_pure_crystal": 30}, "3 THz": {"by_the_defects": 17, "by_their_mass_alone": 4.2, "by_their_bonds_alone": 14, "in_the_pure_crystal": 49}, "4 THz": {"by_the_defects": 4.4, "by_their_mass_alone": 0.79, "by_their_bonds_alone": 3.8, "in_the_pure_crystal": 85}}}, "lowest_resonance": "none up to 4.7 THz, below which over 90% of the pure crystal's heat is carried", "the_guest's_neighbours": [{"to": "4 As", "distance_Å": 2.43, "stretching_constant_eV_per_Å2": 9.7}], "Ga's_neighbours_in_the_pure_crystal": [{"to": "4 As", "distance_Å": 2.46, "stretching_constant_eV_per_Å2": 5.9}], "principal_stiffnesses_against_moving_that_atom_alone_eV_per_Å2": {"Mo": [18.1, 18.1, 18.1], "Ga in the pure crystal": [9.6, 9.6, 9.6]}}, "HSE06": {"mean_conductivity_at_300_K_without_free_carriers_W_per_m_K": {"pure": 46.9, "1e17 per cm³": 46.9, "1e18 per cm³": 46.8, "1e19 per cm³": 45.9, "1e20 per cm³": 39.6, "1e21 per cm³": 22.2}, "defects_per_cm3_that_lower_it_by": {"a tenth": 5.7e+19, "half": 8.6e+20}, "with_1e20_defects_per_cm3": {"fall_at_300_K_percent": 16, "added_thermal_resistivity_at_300_K_m_K_per_kW": 3.9, "conductivity_at_300_K_with_part_of_the_scattering_W_per_m_K": {"the change of mass alone": 43.9, "the change of the bonds alone": 40.0}, "other_conductivities_W_per_m_K": {"at 200 K": {"pure": 76.5, "with_defects": 59.6}, "at 400 K": {"pure": 33.4, "with_defects": 29.5}, "at 600 K": {"pure": 20.8, "with_defects": 19.2}, "with boundaries that limit free paths to 20 nm, at 300 K": {"pure": 7.42, "with_defects": 6.78}, "with boundaries that limit free paths to 100 nm, at 300 K": {"pure": 17.3, "with_defects": 14.9}, "with boundaries that limit free paths to 1000 nm, at 300 K": {"pure": 33.3, "with_defects": 27.7}}, "below_which_half_of_the_heat_is_carried_by_relaxation_times_at_300_K": {"frequency_THz": {"pure": 1.8}, "free_path_nm": {"pure": 220}}, "mean_scattering_rates_of_phonons_at_300_K_per_ns": {"0.5 THz": {"by_the_defects": 0.013, "by_their_mass_alone": 0.0015, "by_their_bonds_alone": 0.012, "in_the_pure_crystal": 1.9}, "1 THz": {"by_the_defects": 0.2, "by_their_mass_alone": 0.032, "by_their_bonds_alone": 0.19, "in_the_pure_crystal": 4.4}, "1.5 THz": {"by_the_defects": 1.2, "by_their_mass_alone": 0.28, "by_their_bonds_alone": 1.1, "in_the_pure_crystal": 7.9}, "2 THz": {"by_the_defects": 11, "by_their_mass_alone": 2.8, "by_their_bonds_alone": 8.9, "in_the_pure_crystal": 27}, "3 THz": {"by_the_defects": 14, "by_their_mass_alone": 4.3, "by_their_bonds_alone": 12, "in_the_pure_crystal": 50}, "4 THz": {"by_the_defects": 3.5, "by_their_mass_alone": 0.73, "by_their_bonds_alone": 3.4, "in_the_pure_crystal": 70}}}, "lowest_resonance": "none up to 4.8 THz, below which over 90% of the pure crystal's heat is carried", "the_guest's_neighbours": [{"to": "4 As", "distance_Å": 2.44, "stretching_constant_eV_per_Å2": 9.6}], "Ga's_neighbours_in_the_pure_crystal": [{"to": "4 As", "distance_Å": 2.45, "stretching_constant_eV_per_Å2": 6.1}], "principal_stiffnesses_against_moving_that_atom_alone_eV_per_Å2": {"Mo": [17.7, 17.7, 17.7], "Ga in the pure crystal": [10.0, 10.0, 10.0]}}, "PBEsol": {"mean_conductivity_at_300_K_without_free_carriers_W_per_m_K": {"pure": 36.9, "1e17 per cm³": 36.9, "1e18 per cm³": 36.8, "1e19 per cm³": 35.8, "1e20 per cm³": 29.7, "1e21 per cm³": 16.8}, "defects_per_cm3_that_lower_it_by": {"a tenth": 4e+19, "half": 7.4e+20}, "with_1e20_defects_per_cm3": {"fall_at_300_K_percent": 19, "added_thermal_resistivity_at_300_K_m_K_per_kW": 6.6, "conductivity_at_300_K_with_part_of_the_scattering_W_per_m_K": {"the change of mass alone": 34.9, "the change of the bonds alone": 30.3}, "other_conductivities_W_per_m_K": {"at 200 K": {"pure": 61.0, "with_defects": 44.7}, "at 400 K": {"pure": 26.2, "with_defects": 22.3}, "at 600 K": {"pure": 16.1, "with_defects": 14.5}, "with boundaries that limit free paths to 20 nm, at 300 K": {"pure": 6.14, "with_defects": 5.4}, "with boundaries that limit free paths to 100 nm, at 300 K": {"pure": 13.6, "with_defects": 11.1}, "with boundaries that limit free paths to 1000 nm, at 300 K": {"pure": 25.8, "with_defects": 20.2}}, "below_which_half_of_the_heat_is_carried_by_relaxation_times_at_300_K": {"frequency_THz": {"pure": 1.6}, "free_path_nm": {"pure": 250}}, "mean_scattering_rates_of_phonons_at_300_K_per_ns": {"0.5 THz": {"by_the_defects": 0.018, "by_their_mass_alone": 0.002, "by_their_bonds_alone": 0.016, "in_the_pure_crystal": 1.9}, "1 THz": {"by_the_defects": 0.3, "by_their_mass_alone": 0.045, "by_their_bonds_alone": 0.27, "in_the_pure_crystal": 5.0}, "1.5 THz": {"by_the_defects": 4.2, "by_their_mass_alone": 0.56, "by_their_bonds_alone": 3.7, "in_the_pure_crystal": 11}, "2 THz": {"by_the_defects": 39, "by_their_mass_alone": 4.7, "by_their_bonds_alone": 34, "in_the_pure_crystal": 44}, "3 THz": {"by_the_defects": 36, "by_their_mass_alone": 4.1, "by_their_bonds_alone": 32, "in_the_pure_crystal": 70}, "4 THz": {"by_the_defects": 6.1, "by_their_mass_alone": 1.0, "by_their_bonds_alone": 5.1, "in_the_pure_crystal": 130}}}, "lowest_resonance": "none up to 4.3 THz, below which over 90% of the pure crystal's heat is carried", "the_guest's_neighbours": [{"to": "4 As", "distance_Å": 2.41, "stretching_constant_eV_per_Å2": 10.1}], "Ga's_neighbours_in_the_pure_crystal": [{"to": "4 As", "distance_Å": 2.46, "stretching_constant_eV_per_Å2": 5.9}], "principal_stiffnesses_against_moving_that_atom_alone_eV_per_Å2": {"Mo": [18.3, 18.3, 18.3], "Ga in the pure crystal": [9.3, 9.3, 9.3]}}}, "agreement": "At 300 K, 1e20 of these defects per cm³ lower the mean conductivity by 16% in r²SCAN, 16% in HSE06 and 19% in PBEsol. So the methods roughly agree on the added resistivity, whose largest value is 1.66 times the smallest. Beside that of the Ga that it replaces, the guest's mean stiffness is 88% higher in r²SCAN, 77% higher in HSE06 and 96% higher in PBEsol. In every method the change of the bonds alone scatters more than that of mass. None of them has a resonance in the range that was searched.", "structure": {"host": {"cell_in_Å": {"r²SCAN": {"a": 5.672}, "HSE06": {"a": 5.667}, "PBEsol": {"a": 5.683}}, "sites_in_r²SCAN": [["Ga", "4a", 0.0, 0.0, 0.0], ["As", "4c", 0.25, 0.25, 0.25]], "starting_structure": "a measured one from the Crystallography Open Database"}, "the_guest's_place_in_r²SCAN_as_fractions_of_the_cell": [0.0, 0.0, 0.0], "nearby_atoms_in_r²SCAN_in_Å_from_the_guest_with_x_along_a_and_y_in_the_plane_of_a_and_b": [["Mo", 0.0, 0.0, 0.0], ["As", 1.4, 1.4, 1.4], ["As", -1.41, -1.41, 1.41], ["As", -1.4, 1.4, -1.4], ["As", 1.4, -1.4, -1.4], ["Ga", 2.84, 2.84, 0.01], ["Ga", -2.83, -2.83, 0.01], ["Ga", -2.83, 0.02, -2.84], ["Ga", -0.01, 2.84, -2.84], ["Ga", 2.84, 0.02, 2.83], ["Ga", -0.01, -2.83, 2.83], ["Ga", 2.84, -2.83, -0.02], ["Ga", 0.02, -2.83, -2.84], ["Ga", 2.84, -0.01, -2.84], ["Ga", -2.83, 2.84, -0.02], ["Ga", -2.83, -0.01, 2.83], ["Ga", 0.02, 2.84, 2.83]]}, "notes": {"on all the methods": ["These values are for this defect alone, spread at random, with no clusters or precipitates. The higher concentrations may be far more than the crystal can dissolve.", "A charged defect comes with free carriers or with other defects that balance its charge, and their own scattering is left out, as is any heat that carriers conduct. For a shallow dopant, the free carriers can scatter more than the dopant does.", "The charge's pull on the ions is included only within the supercell. In 16 tests in r²SCAN, carrying it on to 11 Å by Coulomb's law typically raised the added resistivity by about 10% (from −4 to +21%), so it's probably a little low here, unless other charges screen that pull. The rates at the lowest frequencies typically rose by half, and at most nearly threefold, while some others fell. In 56 more tests it moved the lowest resonance by over 10% in about a tenth, and at most by a factor of two.", "Spin–orbit coupling is left out.", "In r²SCAN, the added resistivity at 1e20 per cm³ changes by 0.86% without the finest mesh of wavevectors, by relaxation times, and by 15% if the second neighbours' own force constants come from the strain alone. So the change in the bonds reaches far, and some of it probably lies beyond the atoms that were moved.", "In the small supercell, one k-point leaves a force of up to 0.15 eV/Å in r²SCAN on the structure that was relaxed with several. So the defect feels its periodic images strongly there, and the other methods' differences from r²SCAN are less sure.", "The pure crystal's own force constants and scattering rates were calculated once beforehand, in 113 core-hours, which the runs below leave out.", "VASP prints its BRMIX warning once in a charged cell's first, rough run, since that starts from neutral atoms' density. That one is harmless."], "on PBEsol": ["Its highest filled level lies only 0.35 eV below the lowest empty one of that spin. The force constants are sensitive to that gap, and phonons may also scatter by exciting the electrons, which is left out.", "Left free, it lost some of the symmetry of r²SCAN's structure in the small supercell, but gained under 1 meV by that. The single k-point lacks that symmetry too and is the likely cause, so it was relaxed again with the symmetry held, and that is the structure used."]}, "run_times": ["r²SCAN relaxation in VASP, 2 runs (64 to 216 atoms): 320 to 772 s each on 32 vCPUs (AMD EPYC, Intel Xeon).", "r²SCAN relaxation in VASP (64 atoms): 73 s on 16 vCPUs (Intel Xeon).", "r²SCAN force constants in VASP (64 atoms): 1,042 s on 16 vCPUs (Intel Xeon).", "the change in the force constants, and the supercell's stability, 4 runs: 1 to 3 s each on 4 vCPUs (AMD EPYC, Intel Xeon).", "r²SCAN force constants in VASP, 2 runs (216 atoms): 1,258 to 2,267 s each on 32 vCPUs (Intel Xeon).", "the change in the force constants, matched between the supercells, 3 runs: 1 to 2 s each on 4 vCPUs (Intel Xeon).", "the T-matrix, and the Boltzmann equation in phono3py, 3 runs: 265 to 292 s each on 16 vCPUs (Intel Xeon).", "the scattering's phase shifts, for any resonances, 3 runs: 65 to 97 s each on 16 vCPUs (AMD EPYC, Intel Xeon).", "HSE06 relaxation in VASP (64 atoms): 576 s on 16 vCPUs (AMD EPYC).", "HSE06 force constants in VASP (64 atoms): 1,330 s on 16 vCPUs (AMD EPYC).", "PBEsol relaxation in VASP, 2 runs (64 atoms): 80 to 107 s each on 16 vCPUs (AMD EPYC, Intel Xeon).", "PBEsol force constants in VASP (64 atoms): 228 s on 16 vCPUs (AMD EPYC)."]}